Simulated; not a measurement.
{"formula": "BaZn(CO3)F2", "space_group": "P6_3/m", "property": "band gap under pressure", "method": {"name": "r²SCAN, from cells of slightly less and more volume with the shape and atoms relaxed, at 0 K", "program": "dft", "known_error": "In our tests of r²SCAN on nine mostly stiff crystals without moments, the gap's dE/d ln V was on average 1.0 eV from the measured one and its dE/dP 7 meV per GPa, though a soft crystal's error per GPa can be many times that."}, "notes": ["The remaining notes are on the crystal's structure and ground state.", "The gap in r²SCAN is typically 20 to 30% too narrow, by our tests."], "structure": {"cell": {"a": 4.853, "c": 9.812}, "sites": [["Ba", "2b", 0, 0, 0], ["Zn", "2c", "1/3", "2/3", 0.25], ["C", "2d", "2/3", "1/3", 0.25], ["O", "6h", 0.3777, 0.1036, 0.25], ["F", "4f", "1/3", "2/3", 0.0456]], "relaxed_in": "r²SCAN", "starting_structure": "a measured one from the Crystallography Open Database"}, "values": {"gap_slope_with_pressure_meV_per_GPa": 64.8, "gap_slope_with_log_volume_eV": -4.28, "least_direct_gap_slope_with_log_volume_eV": -4.03, "hydrostatic_bulk_modulus_GPa": 66.0}, "ground_state": {"method": "r²SCAN", "program": "dft", "energy_above_hull_meV_per_atom": 0, "band_gap_eV": 5.78, "magnetic_order": "none"}, "notes_on_the_results": {"notes": ["With 2% less and more volume (steps of 0.02 in ln V), and the shape and atoms relaxed, the pressure changes by +1.41 and −1.23 GPa, which is a bulk modulus of 66.0 GPa. Each 1% of volume changes a by 0.19% and c by 0.61%.", "The r²SCAN gap changes by +85 meV when squeezed and by −86 meV when stretched, so dE/d ln V is −4.28 eV and dE/dP is 64.8 meV per GPa.", "The least direct gap changes by +81 meV when squeezed and by −80 meV when stretched, so its dE/d ln V is −4.03 eV and its dE/dP is 61.1 meV per GPa."]}, "run_times": {"this_property": ["r²SCAN relaxation in a fixed cell, 5 runs (16 atoms, 256 k-points): from 6 s (1 step) to 13 s (5 steps) on 16 vCPUs (AMD EPYC), summing to 52 s.", "r²SCAN single point with band energies, 3 runs (16 atoms, 75 k-points, bands at 32 k-points): 12 to 14 s each on 4 vCPUs (AMD EPYC), summing to 39 s.", "Together these used 16 vCPU-minutes."]}}